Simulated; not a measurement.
{"formula": "BaCuZn2F8", "space_group": "P-1", "property": "relaxed structure and formation energy", "method": {"name": "r²SCAN", "program": "dft", "known_error": "On oxides and halides in our tests, it missed measured formation enthalpies by 0.07 eV per atom and volumes by 1% on average. Its competing phases and elements may have used any of our builds. Put on one zero, their energies agreed within 0.13 meV per atom in nine of ten, but about one magnetic run in fifty ended in another state."}, "notes": ["A learned potential took the relaxation's first steps, and DFT finished it. No distortion of lower symmetry was looked for, except any that an order of spins or orbitals brings, so the crystal may be unstable against one.", "The hull is built from a list of measured and predicted phases of these elements, in the same method. Most of those were relaxed by a learned potential and then loosely by DFT, which in a few left the potential's cell as it was.", "In our tests the cohesive energies of 22 transition metals missed by 0.4 eV per atom on average, and a compound carries its elements' errors in proportion.", "A label such as F1 counts that element's sites, in the structure's order.", "The formation energy is relative to bcc Ba, fcc Cu, hcp Zn and F₂ molecules.", "Our list of phases has no other structure of this formula, so none was compared.", "r²SCAN can choose the wrong magnetic order, or give one to a crystal that really has none."], "caution": "Some of these results are doubtful; see the notes after them.", "values": {"formation_energy_eV_per_atom": -2.721, "energy_above_hull_meV_per_atom": 102, "cohesive_energy_eV_per_atom": 4.05, "band_gap_eV": 1.41, "gap_is_direct": true, "least_direct_gap_eV": 1.41, "density_g_per_cm3": 4.6, "volume_Å3_per_atom": 14.54, "magnetic_order": "ferromagnetic", "kind_of_order_is_decided_in_this_method": false, "net_moment_μB_per_formula_unit": 1.0, "dimensions_of_bonding": 3, "is_polar": false, "nearest_neighbours_Å": {"Cu–F": 1.9, "Zn–F": 1.91, "Ba–F": 2.63}, "neighbours": {"Ba": "8 F at 2.63 to 2.82 Å", "Cu": "6 F (2 at 1.90, 2 at 2.00 and 2 at 2.29 Å) [CuF₆ octahedron, uneven bonds, angles 80 to 100°]", "Zn": "5 F at 1.91 to 2.06 Å [distorted ZnF₅ square pyramid]", "F1 and F2": "1 Cu at 1.90 to 2.00 Å, 1 Zn at 1.97 to 2.06 Å (Cu–F–Zn 122 to 128°) and 1 Ba at 2.65 to 2.68 Å", "F3": "2 Zn at 1.96 and 2.00 Å (92° apart) and 1 Cu at 2.29 Å", "F4": "1 Zn at 1.91 Å and 2 Ba at 2.63 and 2.82 Å"}, "shortest_distances_of_other_pairs_Å": {"Zn–Zn": 2.85, "Cu–Zn": 3.47, "Ba–Cu": 3.79, "Ba–Zn": 3.81}, "lowest_mixture_of_other_formulas": [{"formula": "Ba2Zn7F18", "space_group": "P-1", "share_of_atoms": 0.643, "formation_energy_eV_per_atom": -2.968, "structure_is_from": "the Materials Project"}, {"formula": "Ba2Cu5F14", "space_group": "C2/c", "share_of_atoms": 0.281, "formation_energy_eV_per_atom": -2.527, "structure_is_from": "the Materials Project"}, {"formula": "Ba6Cu11F34", "space_group": "P-1", "share_of_atoms": 0.076, "formation_energy_eV_per_atom": -2.689, "structure_is_from": "the Materials Project"}], "energy_above_that_mixture_meV_per_atom": 102}, "structure": {"cell": {"a": 4.589, "b": 5.078, "c": 7.572, "alpha": 85, "beta": 90.75, "gamma": 83.06}, "sites": [["Ba", "1a", 0, 0, 0], ["Cu", "1b", 0, 0, 0.5], ["Zn", "2i", 0.4651, 0.4556, 0.6868], ["F", "2i", 0.1333, 0.772, 0.324], ["F", "2i", 0.1554, 0.7554, 0.71], ["F", "2i", 0.3542, 0.2827, 0.4782], ["F", "2i", 0.4368, 0.2729, 0.9164]], "relaxed_in": "r²SCAN", "before_relaxation": {"source": "a calculated one from the Alexandria database", "space_group": "P-1", "cell": {"a": 4.727, "b": 5.24, "c": 7.626, "alpha": 84.22, "beta": 89.65, "gamma": 82.31}, "sites": [["Ba", "1a", 0, 0, 0], ["Cu", "1b", 0, 0, 0.5], ["Zn", "2i", 0.4624, 0.4565, 0.6881], ["F", "2i", 0.1439, 0.7818, 0.322], ["F", "2i", 0.1534, 0.7585, 0.7096], ["F", "2i", 0.3496, 0.2928, 0.4783], ["F", "2i", 0.4246, 0.2759, 0.92]]}}, "notes_on_the_results": {"notes": ["The lowest orders that were compared lie within 1 meV per magnetic atom of each other, so in this method the crystal would order only below about 10 K, if at all, unless other pairs of spins couple more strongly.", "Through its 8 F, Ba shares edges with 2 Ba, 2 Cu and 2 Zn, and corners with 4 Zn. Through its 6 F, Cu shares edges with 2 Ba, and corners with 8 Zn. Through its 5 F, Zn shares edges with 1 Ba and 1 Zn, and corners with 2 Ba and 4 Cu.", "The magnetic order is undecided, since the lowest states are too close to rank with confidence.", "The band gap is direct, at the zone-boundary point k = (0, 0.5, 0). Both edges of the gap belong to the minority spin. The valence bands are as high at a point near k = (0.19, 0.26, −0.35), to within 0.01 eV. Here k is in the reciprocal axes of the conventional cell.", "Without a U, the gap in r²SCAN of a compound with moments on an open d shell can be several times too narrow."]}, "run_times": {"relaxation_and_ground_state": ["The learned potential PET-MAD, first guess at the structure, which DFT may not use (12 atoms): 15 s on 4 vCPUs (AMD EPYC).", "r²SCAN single point, 4 runs (12 atoms): from 8 s (60 k-points, light settings) to 19 s (60 k-points, spin-polarised) on 4 vCPUs (AMD EPYC), summing to 58 s.", "r²SCAN single point, 10 runs (spin-polarised): from 9 s (24 atoms, 32 k-points, light settings) to 34 s (24 atoms, 128 k-points) on 16 vCPUs (AMD EPYC), summing to 2.3 min.", "r²SCAN relaxation (12 atoms, 60 k-points, spin-polarised, 6 steps): 15 s on 16 vCPUs (AMD EPYC).", "r²SCAN single point with band energies, 2 runs (12 atoms, 256 k-points, spin-polarised): 30 s (bands at 22 k-points) and 32 s (bands at 177 k-points) on 16 vCPUs (AMD EPYC).", "Together these used 63 vCPU-minutes."]}}